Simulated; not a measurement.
{"formula": "Bi4V2O11", "space_group": "P-1", "property": "point defect", "of": {"defect": "V vacancy"}, "method": {"name": "HSE06 supercell at one k-point, with the atoms held where r²SCAN left them after a search in PBEsol, and corrected for its size", "program": "VASP 6.6.1, with our DFT code for the band gap and the permittivities, and pydefect 0.10.1 for the correction"}, "notes": ["Charges from +1 to −5 were calculated, in a supercell of 68 atoms whose images lie 10.1 Å apart. There, at one mean-value k-point, away from Γ, VASP relaxed 54 defect structures with PBEsol, and then, with r²SCAN, the best at each charge that the defect held. A relaxation stops, often at its first step in the second functional, once it is predicted to gain under 4 meV more in the first or 8 meV in the second, and that gain is counted. One that runs out of steps may have up to 50 meV left. The size correction (after Kumagai and Oba) uses a static permittivity of 26 to 53 by axis.", "Each charge's spin was chosen at a k-point that splits degenerate levels, and in PBEsol unless another came close there, so a higher one may be the true one. Only the nearest neighbours are listed, so longer bonds may be left out.", "In such a compound of Bi and V, HSE06's gap may be too wide as well as too narrow, and the levels' depths err with it."], "caution": "Some of these results are doubtful; see the notes after them.", "values": {"host_band_gap_eV": 3.3, "stable_charges": null, "transition_levels": [{"charges": "+1/0", "above_valence_band_eV": 0.52, "below_conduction_band_eV": 2.78}, {"charges": "0/-1", "above_valence_band_eV": 1.34, "below_conduction_band_eV": 1.96}, {"charges": "-1/-2", "above_valence_band_eV": 1.75, "below_conduction_band_eV": 1.55}, {"charges": "-2/-5", "above_valence_band_eV": null, "below_conduction_band_eV": null}]}, "structure": {"cell": {"a": 5.675, "b": 5.665, "c": 8.167, "alpha": 72.41, "beta": 86.84, "gamma": 85.68}, "sites": [["Bi", "2i", 0.2508, 0.4685, 0.6642], ["Bi", "2i", 0.2617, 0.085, 0.346], ["V", "2i", 0.2283, 0.7528, 0.0264], ["O", "1a", 0, 0, 0], ["O", "2i", 0.0168, 0.7629, 0.4939], ["O", "2i", 0.1142, 0.4876, 0.1516], ["O", "2i", 0.3386, 0.7291, 0.8324], ["O", "2i", 0.4376, 0.8053, 0.1438], ["O", "2i", 0.4877, 0.2574, 0.4879]], "relaxed_in": "r²SCAN", "starting_structure": "a calculated one from the Alexandria database"}, "ground_state": {"method": "r²SCAN", "program": "our DFT code", "energy_above_hull_meV_per_atom": 11, "magnetic_order": "none"}, "notes_on_the_results": {"notes": ["VASP then ran HSE06 on seven of the defect's structures and on the perfect cell, with the atoms held. Those are the states that were stable in r²SCAN or might become so, and the hybrid hasn't tested any other charge. The valence-band top is the perfect cell's highest level, moved by r²SCAN's step from its k-point to the true top, and the gap of 3.3 eV is HSE06's by our DFT code. These values leave out spin–orbit coupling, which narrows the ground state's gap by 0.08 eV.", "The study in r²SCAN has these doubts. The closed shell at a charge of −3 came out unstable beside a stable open one, from whose structure it wasn't started. So a lower form or spin of it may have been missed, and its energy and levels aren't settled. That charge may be the lowest in mid-gap, so the energy there isn't settled. The hybrid ran only on its structures, so a level beside a charge of −3 isn't settled here either.", "As the Fermi level rises through the gap, the defect's charge seems to go from +1 to 0, then −1, then −2, then −5. (+1/0) lies 0.52 eV above the valence-band top and 2.78 eV below the conduction-band bottom. (0/−1) lies 1.34 eV above the valence-band top and 1.96 eV below the conduction-band bottom. (−1/−2) lies 1.75 eV above the valence-band top and 1.55 eV below the conduction-band bottom. (−2/−5) isn't settled, and came out 1.78 eV above the valence-band top and 1.52 eV below the conduction-band bottom. It takes more than one electron at once (negative U), and there the charge −3 lies 0.21 eV higher and −4 lies 0.70 eV higher.", "Counting from the valence-band top, the study from r²SCAN's energies, in the same gap, has (+1/0) at 0.81 eV; (0/−1) at 1.32 eV; (−1/−2) at 1.39 eV; (−2/−5) at 1.70 eV. Not all of that study's levels are settled.", "At a charge of −5, one O atom nearby moves 2.0 Å away from the site, and then has 1 V at 1.90 Å and 1 Bi at 2.23 Å, while one other O atom moves 1.1 Å. At a charge of −2, with one unpaired electron and 94% of the atoms' spin on two O, one O atom nearby moves 2.9 Å, into the empty site, and then has 1 O at 1.33 Å, while one other O atom moves 2.2 Å away from the site. At a charge of −1, with two unpaired electrons and 95% of the atoms' spin on two O, its 4 nearest O (at first 1.66 to 1.81 Å away) move by up to 0.3 Å outwards and 0.7 Å inwards, and two O have formed a bond of 1.23 Å. At a charge of 0, with one unpaired electron and 87% of the atoms' spin on three O, one O atom nearby moves 1.8 Å, into the empty site, and then has 2 O at 1.36 Å. At a charge of +1, one O atom nearby moves 1.9 Å, into the empty site, and then has 2 O at 1.32 Å.", "At a charge of −2, HSE06 leaves a force of 1.4 eV/Å, net of any in the perfect cell, on an atom, so that state might gain up to some tenths of an eV by relaxing.", "At a charge of +1 and −1 at least one starting structure didn't settle, or rearranged the whole cell, and is left out. At a charge of −3 or above, the vacancy's holes can bond the anions around it in many ways. So further starting structures brought those anions together, or moved one towards the empty site. The most promising new structures, if any, were also relaxed in r²SCAN, and count where it finds them clearly lower. A still lower one isn't ruled out. At a charge of −5 the correction for the cell's size is 1.3 eV. It takes the charge as a point, and hasn't been tested here at so high a charge, so what rests on that state is less sure than usual.", "The remaining notes are on the crystal's structure and ground state.", "Such an estimate is often off by about 10 meV per atom. The estimate rests on a structure that a learned potential relaxed, and DFT didn't.", "Another structure of this formula, one from the Materials Project in space group P2_1/c, lies 5 meV per atom below the crystal.", "Without spin–orbit coupling, a wide gap in r²SCAN of an oxide of Bi is typically within about 10% of the measured edge of absorption."], "on_the_method": {"known_error": "This sort of defect wasn't checked systematically, but donors' levels deeper than 0.1 eV were 0.3 eV from measured ones on average, and anion vacancies' 0.5 eV."}}, "run_times": {"this_property": ["Our DFT code, r²SCAN single point (17 atoms, 48 k-points): 12 s on 4 vCPUs (AMD EPYC).", "Our DFT code, HSE06 single point with band energies (17 atoms, 48 k-points, bands at 2 k-points): 2.3 min on 16 vCPUs (AMD EPYC).", "Our DFT code, r²SCAN single point with band energies (17 atoms, 80 k-points, bands at 4 k-points): 10 s on 16 vCPUs (AMD EPYC).", "Our DFT code, r²SCAN DFPT Γ-point phonons, permittivity and Born charges with their ground state (17 atoms, 72 k-points, further k-points of its own for the field's response): 67 s on 16 vCPUs (AMD EPYC).", "Our DFT code, r²SCAN DFPT Γ-point phonons with their ground state (17 atoms, 280 k-points): 4.5 min on 16 vCPUs (AMD EPYC).", "pydefect, finite-size charge corrections, 68 runs: 2 to 3 s each on 4 vCPUs, summing to 2.5 min.", "Its runs, timed or not, include those on the perfect crystal, and the semilocal search for the defect's structures."]}}